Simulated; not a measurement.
{"formula": "Cd4ZnO5", "space_group": "R3m", "property": "elastic stiffness", "method": {"name": "r²SCAN, from the stresses under strains of about 1% with the atoms relaxed, at 0 K", "program": "dft", "known_error": "In our tests of r²SCAN on semiconductors and insulators without moments, the bulk modulus was typically 6% from the measured one (167 crystals), and the shear modulus 4%, mostly too high (57)."}, "notes": ["The constants are the independent ones, in Voigt's notation, with x along a and y in the plane of a and b.", "The first three moduli are a polycrystal's, as Hill's means of Reuss's and Voigt's bounds, and they give the sound speeds and the Debye temperature. The hydrostatic bulk modulus is a single crystal's, in the limit of zero pressure. The minimum conductivity is Cahill's estimate of what vibrations alone would carry in the same solid fully disordered, at high temperature, and isn't the crystal's.", "An elastically stable crystal can still have unstable vibrations.", "The remaining notes are on the crystal's structure and ground state.", "The gap of an oxide of Zn, Cd, In or tetravalent Sn in r²SCAN is often half the real one."], "caution": "Some of these results are doubtful; see the notes after them.", "values": {"bulk_modulus_GPa": 111, "shear_modulus_GPa": 17.2, "young_modulus_GPa": 49.1, "poisson_ratio": 0.43, "elastically_stable": true, "elastic_constants_GPa": {"C11": 136, "C12": 89.7, "C13": 93.3, "C33": 184, "C44": 12.4, "C14": -9.6}, "density_g_per_cm3": 6.44, "hydrostatic_bulk_modulus_GPa": 109, "bulk_modulus_bounds_GPa": [109, 112], "shear_modulus_bounds_GPa": [12.9, 21.6], "universal_anisotropy_index": 3.4, "bulk_over_shear_modulus": 6.43, "young_moduli_along_x_y_z_GPa": [51.0, 51.0, 107], "linear_compressibilities_along_x_y_z_per_TPa": [3.75, 3.75, 1.63], "longitudinal_sound_speed_km_per_s": 4.56, "transverse_sound_speed_km_per_s": 1.64, "mean_sound_speed_km_per_s": 1.86, "debye_temperature_K": 223, "minimum_lattice_thermal_conductivity_W_per_m_K": 0.71}, "structure": {"cell": {"a": 3.489, "c": 43.648}, "sites": [["Cd", "3a", 0, 0, 0], ["Cd", "3a", 0, 0, 0.1951], ["Cd", "3a", 0, 0, 0.4025], ["Cd", "3a", 0, 0, 0.5975], ["Zn", "3a", 0, 0, 0.7985], ["O", "3a", 0, 0, 0.0499], ["O", "3a", 0, 0, 0.245], ["O", "3a", 0, 0, 0.4529], ["O", "3a", 0, 0, 0.6475], ["O", "3a", 0, 0, 0.8428]], "relaxed_in": "r²SCAN", "starting_structure": "a calculated one from the Alexandria database"}, "ground_state": {"method": "r²SCAN", "program": "dft", "energy_above_hull_meV_per_atom": 110, "magnetic_order": "none"}, "notes_on_the_results": {"notes": ["The crystal is so anisotropic that its polycrystal's shear modulus, and what follows from that, is only a rough guide."]}, "run_times": {"this_property": ["r²SCAN relaxation in a fixed cell for the elastic constants, 4 runs (10 atoms, 19×19×19 k-mesh): from 9.8 min (6 steps) to 13 min (7 steps) on 16 vCPUs (AMD EPYC), summing to 47 min."]}}